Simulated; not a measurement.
{"formula": "Ca5Sn2As6", "space_group": "Pbam", "property": "barrier to an ion's migration", "of": {"ion": "Ca", "charge": 2, "mechanism": "interstitial", "path": "the easiest"}, "method": {"name": "HSE06 in a supercell, on paths from nudged elastic bands in the learned potential PET-MAD", "program": "The DFT code, with UPET 0.3.1 and ASE 3.30 for the paths", "known_error": "In our tests on 21 barriers of charged defects in insulators, nearly all of them vacancies, HSE06 missed the measured one by 0.16 eV on average and was too low in 17, where r²SCAN missed by 0.13 eV."}, "notes": ["The barrier is the least energy, above the lowest form of one isolated interstitial, at which the hops that were found join into an endless path. The energy to make the interstitial, its binding to other defects, and zero-point motion are left out.", "The potential's own figures and the hops' lengths come from structures that the learned potential PET-MAD relaxed and DFT didn't. The potential was trained on r²SCAN, and has no notion of charge.", "HSE06 samples the supercell's whole zone with a mesh of 2 k-points.", "Within one search, any second potential only recalculates the energies, with no atom moved, and its figures aren't given here.", "The search follows a limited number of forms and hops, and can miss a lower path.", "Fixed settings of the search for hops, unless a run says otherwise: BFGS relaxes the defect's forms to 0.015 eV/Å or for 150 steps, whichever comes first. Each hop is first relaxed halfway along, in up to 5 of the roomiest ways past the atoms in between. Only hops that may bear on a barrier, and a few more, get a band, by one of those ways. Another way gets one only if its middle lies below that band's top, so a lower way can be missed. A band starts with 5 to 9 images between its ends, and has springs of 1 eV/Å² and the improved tangent. FIRE moves it to 0.3 eV/Å or for 25 steps, and then, with its top image climbing and looser limits for the others, to 0.04 eV/Å or for 80 steps. A band that passes a resting place is split there. A top image that hasn't settled is then moved on its own, by BFGS. A hop is given up if its ends relax to other places, if over 0.12 eV/Å is left on its top image, or if an atom jumps over 2.2 Å between images. In a larger cell BFGS relaxes each form and saddle to 0.01 eV/Å or for 110 steps, with a saddle kept from moving along its unstable mode, or along its band if none is found. It counts as lost there if its fastest atom's distance to one of its 4 nearest neighbours changes by over 0.3 Å. Any band still running 120 minutes into the search is stopped, and so is any relaxation at 180 minutes.", "Fixed settings of the denser bands in PET-MAD: up to 12 hops that still have no saddle, and may decide the easiest path or the barrier that was asked for, get such bands from two starts, and keep the lower. Those have 7 to 35 images between their ends, whatever number the run has set, and springs of 5 eV/Å². FIRE moves them whole for up to 250 steps, and only then do their top images climb, by BFGS. They are given up 220 minutes into the search, and in this potential the search's other two limits on time are 180 minutes longer than usual.", "Fixed settings of DFT's correction of a hop: it takes up to 10 quasi-Newton steps, which start from the potential's force constants and move no atom over 0.2 Å. They end once the next is predicted to change the energy by under 0.02 eV, or 0.06 after the last that is allowed, and that change is added. A saddle whose first forces reach 0.15 eV/Å (rms) is also tested by a step off it, if any step is left. HSE06 takes its own such steps after the semilocal functional's, from that one's geometry and force constants wherever it has settled the cell.", "The values leave out spin–orbit coupling."], "caution": "Some of these results are doubtful; see the notes after them.", "structure": {"cell": {"a": 11.806, "b": 13.577, "c": 4.124}, "sites": [["Ca", "2a", 0, 0, 0], ["Ca", "4g", 0.1234, 0.2396, 0], ["Ca", "4g", 0.128, 0.5656, 0], ["Sn", "4h", 0.2141, 0.8927, 0.5], ["As", "4g", 0.1259, 0.7982, 0], ["As", "4h", 0.0674, 0.3877, 0.5], ["As", "4h", 0.1693, 0.0808, 0.5]], "relaxed_in": "r²SCAN+rVV10", "starting_structure": "a calculated one from the Materials Project"}, "values": {"barrier_eV": 0.75, "path_crosses_the_crystal": "along c", "hops_calculated_in_DFT": [{"between": "form A and form A", "atoms_move_by_Å": [2.66, 2.66], "saddle_above_the_lowest_form_eV": 0.75}, {"between": "form A and form B", "atoms_move_by_Å": [3.69, 2.66], "saddle_above_the_lowest_form_eV": 0.75}], "neighbours_of_the_ion_that_moves_farthest": {"at_the_limiting_saddle": "3 As at 2.68 to 2.90 Å and 2 Ca at 3.08 to 3.32 Å", "nearest_other_atom_there": "As at 3.16 Å", "nearest_As_there_had_they_not_moved": "2.39 to 2.80 Å", "nearest_As_when_it_is_on_its_lattice_site": "7 at 3.16 to 3.26 Å"}, "by_the_learned_potential_alone": {"barrier_without_size_correction_eV": null, "energies_along_the_limiting_hop_without_size_correction_eV": [0.0, 0.09, 0.32, 0.58, 0.67, 0.6, 0.36, 0.11, 0.0], "limiting_hop_bows_by_Å": 0.2}}, "ground_state": {"method": "r²SCAN+rVV10", "program": "dft", "energy_above_hull_meV_per_atom": 0, "magnetic_order": "none"}, "notes_on_the_results": {"notes": ["The supercell has 78 atoms and repeats every 11.8 Å, with the crystal's lattice held. The interstitial is made by adding Ca²⁺, against a uniform background charge, so no polaron goes with it. The lattice is r²SCAN+rVV10's, and HSE06's own could give another barrier. Nothing is added to HSE06 for the dispersion forces that the ground state's method has. The potential has no notion of charge, so its own energies may be those of another charge.", "As the potential relaxes it in this supercell, without DFT, the interstitial can rest in several forms. Form A is at (0.38, 0.19, 0.50), with 4 As at 2.71 to 2.89 Å, 2 Ca at 3.15 Å and 1 Sn at 3.15 Å. Form B, which is 0.39 eV higher, is at (0.47, 0.27, 0.50), with 4 As at 2.63 to 2.93 Å, 1 Sn at 2.97 Å and 2 Ca at 3.09 Å.", "The barrier isn't corrected for the strain between the defect and its periodic copies, which is often worth 0.1 eV. The potential's correction, from a cell of 312 atoms (21.8 Å), wasn't applied, since its energies shift there against each other by up to 0.34 eV, which is more than strain would explain, so the cell's size may matter more than usual. With the larger cell's energies, the potential's own barrier would go from 0.67 to 0.33 eV. No elastic band was run there, and its forms and saddles were only relaxed again, so one of them may have turned into another.", "For comparison, r²SCAN+rVV10 by the DFT code puts the limiting saddle 0.76 eV above the same form of the interstitial, in the same supercell, where HSE06 has 0.75.", "On the interstitial and the saddle as r²SCAN+rVV10 had relaxed them, HSE06 found forces of 0.05 and 0.05 eV/Å (rms), for which the change from relaxing, under 0.02 eV, was only estimated.", "Of 28 candidate hops, the potential has a finished band for 23. The search dropped 1 of the 28 beforehand, for lying over about 5 eV halfway or for sliding to another resting place. With no correction for the cell's size, it has the limiting hop's top at 0.67 eV. The lowest hops that this calculation left to the potential are one from form A to form B, of 1.59 Å along ⟨110⟩, with its top at 0.41 eV; one from form A to form A, of 4.12 Å along c, at 1.52 eV; one from form A to form B, of 4.42 Å, at 1.52 eV. Those with no finished band include one from form A to form B, in which 2 atoms move, by 5.53 and 3.70 Å, whose roughly relaxed middle lies at 2.72 eV.", "The potential's own barrier has no value, since the top of a hop that may decide the barrier changes from 0.67 to 0.33 eV between supercells of 78 and 312 atoms. Taken as they stand, its energies give 0.67 eV in this supercell.", "The remaining notes are on the crystal's structure and ground state.", "At its size, the gap in r²SCAN+rVV10 is typically 20 to 40% too narrow, by our tests, and can be under half the real one."]}, "run_times": {"this_property": ["HSE06 single point (26 atoms, 4 k-points): 12 s on 16 vCPUs (AMD EPYC).", "HSE06 single point, 3 runs (79 atoms, 2 k-points, charged cell): 81 s to 1.7 min each on 32 vCPUs (AMD EPYC), summing to 4.7 min.", "r²SCAN+rVV10 single point (26 atoms, 4 k-points): 18 s on 4 vCPUs (Intel Xeon).", "r²SCAN+rVV10 single point, 6 runs (79 atoms, 2 k-points, charged cell): 14 to 20 s each on 16 vCPUs (AMD EPYC), summing to 1.7 min.", "The learned potential PET-MAD, relaxations and nudged elastic bands for an interstitial's hops, then single points of the smaller cell in PET-OMat (79 atoms, at least 23 paths, minima and saddles relaxed again with 313 atoms): 45 min on 16 vCPUs (Intel Xeon).", "The learned potential PET-MAD, finite-difference Hessian to precondition DFT's steps, 3 runs (79 atoms): 57 to 74 s each on 4 vCPUs, summing to 3.4 min.", "Together these used 15 vCPU-hours."]}}